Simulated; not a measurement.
{"formula": "TiPtSi", "space_group": "F-43m", "property": "refractive index and optical absorption", "method": {"name": "r²SCAN by independent particles, moved to HSE06's gap, without excitons, local fields, phonons or spin–orbit coupling", "program": "dft", "known_error": "In our tests on 54 crystals with direct gaps over 1.2 eV, it missed the refractive index measured below the gap by 3% on average, while Abbe numbers were about a quarter too high, and absorption near the edge was often only half the measured."}, "notes": ["If p, d or f levels of Pt form a band edge, spin–orbit coupling mixes them, which can brighten a weak or forbidden transition, though not one that parity forbids.", "The onsets share the error of HSE06's gap. In our tests on nine compounds of Pd, Pt or Ir without moments, none an oxide, fluoride or chloride, HSE06 missed the measured gap by 0.3 eV on average, either way.", "Coordinates of k are in the reciprocal axes of the conventional cell.", "The remaining notes are on the crystal's structure and ground state.", "In an intermetallic compound, boride, carbide or silicide of a transition metal, the gap in r²SCAN can be too wide as well as too narrow.", "With spin–orbit coupling a gap in r²SCAN is usually too narrow, so it needn't be nearer the real one than the gap without."], "caution": "Some of these results are doubtful; see the notes after them.", "structure": {"cell": {"a": 5.868}, "sites": [["Ti", "4a", 0, 0, 0], ["Pt", "4c", 0.25, 0.25, 0.25], ["Si", "4b", 0.5, 0.5, 0.5]], "relaxed_in": "r²SCAN", "starting_structure": "a calculated one from the Alexandria database"}, "values": {"refractive_index_at_long_wavelengths": 3.81, "electronic_permittivity": 14.5, "refractive_index_at_589_nm": 4.57, "abbe_number": null, "onset_of_direct_absorption_at_1_per_μm_eV": 2.66, "onset_above_band_gap_eV": 0.99, "onset_of_direct_absorption_at_10_per_μm_eV": 2.73, "direct_absorption_at_589_nm_per_μm": 0, "efficiency_of_an_ideal_solar_cell_0.5_μm_thick_by_direct_absorption_percent": 5.4}, "ground_state": {"method": "r²SCAN", "program": "dft", "energy_above_hull_meV_per_atom": 12, "magnetic_order": "none"}, "notes_on_the_results": {"notes": ["Every transition is moved up by 0.59 eV, which makes the least direct gap 2.65 eV, as in HSE06. The band gap in HSE06 is 1.67 eV, and without phonons nothing is absorbed between the two.", "The transition across r²SCAN's least direct gap, at a point near k = (0.42, 0.42, 0), is forbidden or nearly so: its Kane energy 2|p|²/m is under 0.01 eV. The first transition at that point whose mean Kane energy is 1 eV or more lies 2.50 eV higher. But absorption is strong just above that gap, so the transition across the least direct gap doesn't describe the edge.", "Up to 10 eV, the mean ε₂, smoothed by 0.1 eV, has 6 peaks, of which the lowest in energy and the most prominent are 50 at 3.1 eV, 23 at 5.1 eV, 17 at 6.3 eV and 12 at 7.0 eV.", "The index rises by 1.1332 from 656 to 486 nm, for an Abbe number of 3.2, which doesn't count, since the crystal absorbs at or near those wavelengths.", "Sunlight (AM1.5G) offers 23.3 mA/cm² above the band gap of 1.67 eV, of which a film 500 nm thick on a mirror, with no reflection at its front, absorbs 4.4 by direct transitions. With only the radiative loss of a perfect absorber with that gap, a film's efficiency would be 5.4%. With so indirect a gap a real film also absorbs with a phonon's help, as silicon does, and could be far more efficient.", "Spin–orbit coupling, which is left out, narrows the least direct gap by 0.06 eV, and may move the onsets by as much.", "The remaining notes are on the crystal's structure and ground state.", "The crystal lies 12 meV per atom above another structure of this formula, one from the Materials Project in space group Pnma."]}, "run_times": {"this_property": ["HSE06 single point with band energies (3 atoms, 7×7×7 k-mesh, bands at 4 k-points): 14 s on 16 vCPUs (AMD EPYC).", "r²SCAN single point with independent-particle optics (3 atoms, 7×7×7 k-mesh, 39 bands, k·p interpolation between the k-points): 15 s on 4 vCPUs (AMD EPYC).", "r²SCAN single point with independent-particle optics (3 atoms, 7×7×7 k-mesh, 1 k-point for the optics, 16 empty bands): 5 s on 4 vCPUs (AMD EPYC).", "Together these used 5.1 vCPU-minutes."]}}